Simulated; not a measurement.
{"formula": "CrVAsO6", "space_group": "P4_2nm", "property": "lattice thermal conductivity", "of": {"temperature_K": 300}, "method": {"name": "the phonons' Boltzmann equation with three-phonon, four-phonon and isotope scattering but none by spins, and wave-like tunnelling between branches, on forces from r²SCAN+U", "program": "The DFT code, phono3py 4.13 and FourPhonon 1.3, with our own scripts for the force constants", "known_error": "In our test of r²SCAN near 300 K on 44 crystals that are bonded in three dimensions, it lay typically 13% above single crystals' measured values and 50% above polycrystals', and one in ten was off by a factor of 2. None of those was a metal or a magnet, or held hydrogen."}, "notes": ["The conductivity is a mean over directions, for the perfect lattice as it is at 0 K, whether or not that survives to this temperature.", "The force constants were fitted to the forces in 78 randomly displaced supercells, with Born charges found by perturbation theory with PBEsol+U, on the crystal as relaxed in that, with a U of 2.8 eV on Cr and 2.4 eV on V.", "The forces are those of the antiferromagnetic state that was calculated, at 0 K. Heat that the spins carry is left out, and so is their scattering of phonons. That scattering would lower the lattice's part, above all where the spins are disordered. In our test at 300 K, MnF₂, MnO and MnTe, and NiO and Fe₂O₃ with a U, came out at 0.7 to 1.4 times their measured conductivities, but Cr₂O₃ at 3.4 times.", "The strongest bonds set the cubic forces' share, which says little of a loosely held atom.", "The carriers' medians are weighted by the heat that each mode carries, and that of the free path needn't be the product of the other two. These medians follow whichever modes still carry the heat, so more scattering can raise them.", "Branches are counted from the lowest at each wavevector.", "The phonons' mesh has 405 wavevectors, and a listed mode's share of the heat is that of all its equivalent wavevectors together. The modes nearest Γ also stand for the longer waves that the mesh misses, so their shares, and those of the lowest frequencies, depend on the mesh.", "Tunnelling between branches is in the conductivity, and is left out of the shares of the heat and of the medians.", "The crystal is taken as perfectly ordered, and any mixing of its elements on one kind of site, as in a solid solution, would usually lower the conductivity, and greatly if their masses differ widely.", "An element's sites are numbered in the order in which the structure lists them.", "The heat capacity and the diffusivity too are the vibrations' alone.", "Wavevectors q are in the reciprocal axes of the conventional cell.", "The remaining notes are on the crystal's structure and ground state.", "In our tests on oxides, the gap in r²SCAN with a U missed measured ones by 0.5 eV on average, and was about as often too wide as too narrow.", "r²SCAN+U can choose the wrong magnetic order, or give one to a crystal that really has none."], "structure": {"cell": {"a": 4.441, "c": 8.74}, "sites": [["Cr", "2a", 0, 0, 0], ["V", "2a", 0, 0, 0.3309], ["As", "2a", 0, 0, 0.6642], ["O", "4c", 0.1883, 0.1883, 0.503], ["O", "4c", 0.1944, 0.1944, 0.8217], ["O", "4c", 0.2077, 0.2077, 0.1662]], "relaxed_in": "r²SCAN+U (U = 1 eV on Cr and 1 eV on V)", "starting_structure": "a calculated one from the Alexandria database"}, "values": {"conductivity_W_per_m_K": 26, "conductivity_by_axis_W_per_m_K": {"a": 24, "b": 24, "c": 29}, "isotopically_pure_conductivity_W_per_m_K": 26, "conductivity_in_100_nm_grains_W_per_m_K": 13, "conductivity_by_axis_within_one_100_nm_grain_W_per_m_K": {"a": 13, "b": 13, "c": 14}, "frequency_below_which_heat_is_carried_in_100_nm_grains_cm-1": {"50%": 147, "90%": 327}, "percent_of_heat_by_the_lowest_three_branches_in_100_nm_grains": 54, "lattice_thermal_diffusivity_mm2_per_s": 8.6, "isochoric_heat_capacity_MJ_per_m3_K": 2.99, "heat_carriers": {"median_free_path_nm": 89, "median_speed_km_per_s": 4.8, "median_lifetime_ps": 15, "percent_of_heat_capacity_that_carries_half_the_heat": 0.84}, "frequency_below_which_heat_is_carried_cm-1": {"50%": 102, "90%": 268}, "percent_of_heat_by_frequency_cm-1": {"0 to 50": 14, "50 to 100": 31, "100 to 150": 26, "150 to 200": 13, "200 to 250": 5, "250 to 300": 4, "300 to 350": 3, "over 350": 4}, "percent_of_heat_by_branch": {"1": 33, "2": 19, "3": 20, "4": 4, "5": 6, "6": 2, "7 to 54": 15}, "modes_that_carry_the_most_heat": [{"branch": 1, "at": "q = (1/9, 0, 0)", "equivalent_wavevectors": 4, "frequency_cm-1": 44, "speed_km_per_s": 5.2, "lifetime_ps": 120, "percent_of_heat": 5.5}, {"branch": 3, "at": "q = (1/9, 0, 1/5)", "equivalent_wavevectors": 8, "frequency_cm-1": 102, "speed_km_per_s": 8.9, "lifetime_ps": 23, "percent_of_heat": 5.4}, {"branch": 3, "at": "q = (0, 0, 1/5)", "equivalent_wavevectors": 2, "frequency_cm-1": 74, "speed_km_per_s": 9.5, "lifetime_ps": 64, "percent_of_heat": 4.6}, {"branch": 3, "at": "q = (1/9, 0, 0)", "equivalent_wavevectors": 4, "frequency_cm-1": 66, "speed_km_per_s": 7.8, "lifetime_ps": 31, "percent_of_heat": 3.4}, {"branch": 1, "at": "q = (1/9, 1/9, 0)", "equivalent_wavevectors": 4, "frequency_cm-1": 42, "speed_km_per_s": 3.6, "lifetime_ps": 160, "percent_of_heat": 3.2}, {"branch": 1, "at": "q = (1/9, 0, 1/5)", "equivalent_wavevectors": 8, "frequency_cm-1": 53, "speed_km_per_s": 4.6, "lifetime_ps": 50, "percent_of_heat": 3.1}, {"branch": 1, "at": "q = (1/9, 1/9, 1/5)", "equivalent_wavevectors": 8, "frequency_cm-1": 58, "speed_km_per_s": 4.4, "lifetime_ps": 56, "percent_of_heat": 2.9}, {"branch": 1, "at": "q = (0, 0, 1/5)", "equivalent_wavevectors": 2, "frequency_cm-1": 40, "speed_km_per_s": 5.2, "lifetime_ps": 120, "percent_of_heat": 2.5}], "heat_capacity_weighted_anharmonic_linewidth_percent_of_frequency": 0.93, "cubic_forces_at_classical_thermal_displacements_percent_of_harmonic": 12, "four_phonon_percent_of_heat_carrying_phonons_scattering": 3, "tunnelling_percent_of_conductivity": 2}, "ground_state": {"method": "r²SCAN+U", "program": "dft", "energy_above_hull_meV_per_atom": 0, "magnetic_order": "antiferromagnetic"}, "notes_on_the_results": {"notes": ["The conductivity would be 3% higher without four-phonon scattering, and unchanged in the relaxation-time approximation.", "Our own correction for the longest sound waves, which phono3py's mesh samples poorly, gives 16% of the conductivity.", "The grains' walls are taken to scatter every phonon. The conductivity in grains includes 0.51 W/(m K) of tunnelling, which was calculated again with the walls' scattering added to the modes' widths. The values by axis within one grain include tunnelling.", "By the fitted force constants, the lowest optical mode at Γ is 150 cm⁻¹, moving the atoms mostly perpendicular to c, with 53% of its kinetic energy on As, 35% on V and 10% on O; and the lowest mode of the waves that double the cell, at Z, is 95 cm⁻¹, moving the atoms mostly perpendicular to c, with 31% of its kinetic energy on O (12% on O2 and 10% on O3), 31% on As, 20% on V and 19% on Cr. A mode can be low because its atoms are heavy, so these shares needn't show which atom is held most loosely.", "A separate calculation of its harmonic spectrum, by frozen waves, found no imaginary mode at its own wavevectors."]}, "run_times": {"this_property": ["Drawing of randomly displaced supercells: 2 s on 4 vCPUs (Intel Xeon).", "r²SCAN+U single point, 82 runs (spin-polarised): from 17 s (54 atoms, 12 k-points) to 3.1 min (90 atoms, 3×3×3 k-mesh) on 16 vCPUs (AMD EPYC), summing to 64 min.", "PBEsol+U single point, 5 runs (18 atoms, spin-polarised): from 9 s (36 k-points, light settings) to 40 s (216 k-points) on 4 vCPUs (AMD EPYC), summing to 88 s.", "PBEsol+U search for the lowest filling of the orbitals, 2 runs (18 atoms, 18 k-points, spin-polarised, light settings): 13 to 25 s each on 4 vCPUs (AMD EPYC).", "PBEsol+U relaxation (18 atoms, 75 k-points, spin-polarised, 5 steps): 12 s on 16 vCPUs (AMD EPYC).", "PBEsol+U single point with band energies (18 atoms, 216 k-points, bands at 86 k-points, spin-polarised): 26 s on 16 vCPUs (AMD EPYC).", "PBEsol+U single point with band energies (18 atoms, 216 k-points, bands at 12 k-points, spin-polarised): 35 s on 4 vCPUs (AMD EPYC).", "PBEsol+U DFPT permittivity and Born charges with their ground state (18 atoms, 128 k-points, further k-points of its own for the field's response, spin-polarised): 42 s on 16 vCPUs (AMD EPYC).", "phono3py and FourPhonon, phonon Boltzmann transport with three-phonon scattering and randomly sampled four-phonon processes, after a fit of force constants to given forces (18 atoms, 405 three-phonon q-points): 4.0 min on 16 vCPUs (AMD EPYC).", "Together these used 19 vCPU-hours."]}}